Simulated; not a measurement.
{"film": "amorphous Ga–Zn oxide (Ga:Zn = 1:1)", "defect": "one H in an oxygen vacancy", "method": "Plane-wave PAW DFT in VASP 6.6.1, with the potentials In_d, Ga_d_GW, Zn, O and H, at 450 eV, in a periodic amorphous cell of about 72 metal atoms, made self-consistent at the one k-point (¼, ¼, ¼). Each run begins with a rough one in PBEsol, which in a charged cell gives a BRMIX warning, as it starts from neutral atoms. Every run is a single point at a structure that r²SCAN relaxed in our DFT code, in a cell that a learned potential had quenched. A defect's structure is a minimum from a search about one site. It needn't be the lowest there, nor its charge the stable one. The cell has one defect for about 100 O, and a uniform background cancels any charge. Its O are matched to the perfect film's by the least movement, which also names any vacant site, and a distance from the defect is from the nearest of that site and its H. r²SCAN and LAK are meta-GGAs, and HSE06 is a screened hybrid. A quadrupole coupling, as NMR sees it, is C_Q = eQV_zz/h, where V_zz is the largest principal value in size of the electric field gradient at the nucleus, with the atoms at rest and no spin. η is that tensor's asymmetry, from 0 to 1, and near 1 the sign of C_Q means little. Q is 2.85783 for ²H, −25.58 for ¹⁷O, 772 for ¹¹⁵In, 107 for ⁷¹Ga and 122 for ⁶⁷Zn, in mb (Pyykkö, Mol. Phys. 116, 1328, 2018), the last good to 8%. The cores are frozen, so their polarisation is left out. The atoms described are any H, any hydroxyl's O, the nearest metal to any H on metal and, where electrons are trapped, the nearby metal or pair of metals whose spheres gain most s electrons in r²SCAN. Beside an H, those must also match the metals that hold the electrons in our DFT code. If that leaves no O or no metal, the most changed one is added, which is that within 4 Å whose 1s level the defect moves most, up or down. In, Ga and Zn count as bonded to O within 2.65, 2.35 and 2.5 Å, and to H within 2.45, 2.2 and 2.25, and H to O within 1.3.", "film's_making": "The film is modelled by 8 cubic, periodic and stoichiometric cells of 162 atoms, with no surface and no hydrogen of their own. A learned potential cooled each from a melt, at 10 K/ps from 1,900 to 700 K, at no pressure. r²SCAN relaxed the cells to zero pressure, though a cube keeps a shear stress of about 1 GPa, and aged them: it put a vacancy (neutral, and +2) or a proton at each O, or a hydride beside each metal atom, relaxed, undid that and relaxed again, and kept any form that was over 0.04 eV lower with no O–O or metal–metal bond. A wider search can still find lower ones. A sputtered or ALD film isn't made so, and its structure may differ.", "known_errors": "Against PySCF's r²SCAN with all electrons in 11 small molecules, the gradients at In, Ga and Zn were on average 10 to 12% too small with the usual potentials, and 2 to 4% with semicore ones, which free the next s and p shells. With either they were about 4% too small at O, and 3% too large at H. In four cells of amorphous InGaZnO₄, semicore potentials raised In's by 10%, Ga's by 9% and Zn's by 4%. No value here is corrected for that. In five defects' cells with the usual potentials, a cutoff of 600 eV or four k-points moved an element's in r²SCAN by under 1% on average. No larger cell was tried, and no second code has repeated a film.", "lab_check": "Against seven measured couplings of Zn, Ga and O in crystalline oxides and hydroxides, r²SCAN's median miss was 20%, which misses our bar of 15%, LAK's 20% and HSE06's 18%. r²SCAN's were 20 to 26% too small at three Ga, 43% at the one Zn, and up to 17% too large at three O. With semicore potentials, which we tried afterwards, its median miss was 18%. We found none at In or H, or in a film.", "series": "Quadrupole couplings: single H atoms in oxygen vacancies in amorphous Ga–Zn oxide (Ga:Zn = 1:1)", "cell": {"name": "cell 2, site 102", "atoms_with_no_defect": "Ga36 Zn36 O90", "side_Å": 12.53, "film's_density_g/cm³": 5.17}, "charge": "−1", "hydrogen_is": "H on metal", "metals_about_the_vacant_site_in_the_perfect_film": "Ga3", "atoms_within_4_Å_of_the_defect_or_described_below,_by_their_numbers_in_this_cell,_xyz_in_Å": "the vacant site: -0.14 -0.08 -0.52; H 161: 0.00 0.00 0.00; Ga 24: -1.05 0.61 0.99; O 139: -0.23 -0.55 -2.12; Ga 19: 0.79 -1.61 -0.91; Ga 23: 0.81 1.03 -2.28; O 130: 0.68 -2.27 0.80; O 101: -0.17 2.21 1.36; O 104: 2.04 0.00 1.74; O 109: -1.11 -0.67 2.36; Zn 36: 1.91 1.79 0.86; O 107: -0.71 2.22 -1.98; Ga 9: 0.77 -1.25 2.41; O 142: -2.60 1.15 0.16; O 126: 1.93 1.80 -1.05; O 110: 2.62 -1.20 -1.08; Zn 64: -2.63 1.40 -1.79; O 133: -1.96 -2.78 -0.14; O 108: 0.23 -3.02 -2.06; Zn 71: -0.59 3.33 -0.25; Ga 29: -0.74 -1.84 -3.42; Zn 46: -2.07 -2.29 1.75; Zn 58: 3.60 -0.55 0.61; Ga 1: 2.04 0.43 -4.23", "about_this_form": ["Its H is bonded as at charge +1, and metals nearby trap the two further electrons. Except in Ga-rich films with no In, such forms nearly always lie over their site's form at +1 in HSE06, even with the Fermi level at the conduction edge."], "nuclei": [{"nucleus": "²H of atom 161", "is": "an H on metal", "neighbours_(and_how_many_O_each_metal_has)": "Ga at 1.57 Å (3 O), Ga at 2.02 Å (4 O); nearest O at 2.21 and 2.50 Å", "C_Q_MHz": {"r²SCAN": 0.09, "LAK": 0.093, "HSE06": 0.092}, "η": {"r²SCAN": 0.12, "LAK": 0.12, "HSE06": 0.12}}, {"nucleus": "¹⁷O of atom 139", "is": "the most changed O within 4 Å", "neighbours_(and_how_many_O_each_metal_has)": "Ga at 1.90 Å (3 O), Ga at 1.90 Å (5 O), Ga at 1.91 Å (4 O); H at 2.21 Å", "from_the_defect_Å": 1.67, "in_the_perfect_film": "Ga at 1.84 Å (4 O), Ga at 1.85 Å (4 O), Ga at 2.01 Å (5 O)", "moved_from_there_Å": 1.37, "in_the_perfect_film_in_r²SCAN": {"C_Q_MHz": 5.96, "η": 0.24}, "C_Q_MHz": {"r²SCAN": 4.49, "LAK": 4.24, "HSE06": 4.67}, "η": {"r²SCAN": 0.8, "LAK": 0.83, "HSE06": 0.79}}, {"nucleus": "⁷¹Ga of atom 24", "is": "the nearest metal to an H on metal", "neighbours": "O at 1.84, 1.86 and 1.87 Å; H at 1.57 Å; nearest metal Ga at 2.97 Å", "from_the_defect_Å": 1.57, "in_the_perfect_film": "O at 1.83, 1.84, 1.86 and 1.87 Å; nearest metal Ga at 3.04 Å", "moved_from_there_Å": 0.05, "in_the_perfect_film_in_r²SCAN": {"C_Q_MHz": -13.5, "η": 0.84}, "C_Q_MHz": {"r²SCAN": -10.1, "LAK": -10.0, "HSE06": -10.3}, "η": {"r²SCAN": 0.85, "LAK": 0.86, "HSE06": 0.86}}, {"nucleus": "⁷¹Ga of atom 1", "is": "a metal with a share of the trapped electrons", "neighbours": "O at 1.86, 1.87 and 2.01 Å; nearest metal Ga at 2.38 Å", "from_the_defect_Å": 4.33, "in_the_perfect_film": "O at 1.81, 1.82, 1.84 and 1.91 Å; nearest metal Zn at 2.98 Å", "moved_from_there_Å": 0.34, "s_electrons_gained_in_r²SCAN": 0.13, "in_the_perfect_film_in_r²SCAN": {"C_Q_MHz": 16.4, "η": 0.85}, "C_Q_MHz": {"r²SCAN": 29.4, "LAK": 30.2, "HSE06": 30.2}, "η": {"r²SCAN": 0.87, "LAK": 0.93, "HSE06": 0.9}}, {"nucleus": "⁷¹Ga of atom 23", "is": "a metal with a share of the trapped electrons", "neighbours": "O at 1.83, 1.90 and 1.95 Å; nearest metal Ga at 2.38 Å", "from_the_defect_Å": 2.29, "in_the_perfect_film": "O at 1.79, 1.85, 1.85 and 1.85 Å; nearest metal Ga at 2.88 Å", "moved_from_there_Å": 0.59, "s_electrons_gained_in_r²SCAN": 0.08, "in_the_perfect_film_in_r²SCAN": {"C_Q_MHz": -15.8, "η": 0.71}, "C_Q_MHz": {"r²SCAN": 28.9, "LAK": 29.9, "HSE06": 29.9}, "η": {"r²SCAN": 0.42, "LAK": 0.45, "HSE06": 0.45}}], "other_atoms_within_4_Å": {"columns": "the atom (and its neighbours), its distance from the defect in Å, C_Q in MHz in the perfect film in r²SCAN, the same here in r²SCAN, LAK and HSE06, and η here in r²SCAN", "rows": ["Ga 19 (4 O and 1 H, was 4 O) 1.83 9.5 -18.8 -19.0 -19.4 0.97", "O 130 (Ga3) 2.50 4.58 5.19 4.92 5.35 0.55", "O 101 (GaZn3) 2.60 2.87 2.86 2.66 2.97 0.65", "O 104 (GaZn3) 2.68 2.23 2.49 2.43 2.51 0.69", "O 109 (Ga2Zn) 2.69 3.93 3.33 3.22 3.43 0.26", "Zn 36 (5 O) 2.75 9.1 13.2 13.6 13.6 0.57", "O 107 (Ga2Zn2) 2.79 1.86 -2.46 -2.35 -2.53 0.39", "Ga 9 (5 O) 2.82 -24.0 -19.8 -20.0 -20.4 0.45", "O 142 (Ga2Zn) 2.84 5.87 5.79 5.45 5.96 0.05", "O 126 (GaZn2) 2.84 -4.73 4.30 4.04 4.44 0.82", "O 110 (Ga2Zn) 3.03 5.49 5.94 5.62 6.08 0.22", "Zn 64 (4 O) 3.17 -22.5 -21.7 -22.0 -22.5 0.74", "O 133 (Ga2Zn) 3.28 5.01 4.72 4.37 4.91 0.73", "O 108 (Ga3Zn, was Ga3) 3.33 3.88 -2.48 -2.44 -2.46 0.73", "Zn 71 (4 O) 3.39 19.2 10.4 10.4 10.7 0.84", "Ga 29 (5 O) 3.44 22.8 15.1 15.0 15.5 0.32", "Zn 46 (4 O) 3.55 15.8 17.3 17.8 17.6 0.60", "Zn 58 (4 O) 3.70 -21.9 22.2 22.7 22.5 0.77"]}, "run_times": ["r²SCAN ground state, with core levels and field gradients, in VASP, 2 runs (162 atoms): 400 to 627 s each on 16 vCPUs (AMD EPYC, Intel Xeon).", "LAK ground state, with core levels and field gradients, in VASP (162 atoms): 599 s on 16 vCPUs (AMD EPYC).", "HSE06 ground state, with core levels and field gradients, in VASP (162 atoms): 2,664 s on 16 vCPUs (Intel Xeon)."]}